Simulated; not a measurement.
{"formula": "Ta4OTe9I4", "space_group": "C2/c", "property": "Bader charges", "method": {"name": "r²SCAN+rVV10, with Bader's analysis of the density", "program": "our DFT code", "known_error": "In our tests on over 100 crystals, our DFT code's and VASP's mean charges of an element differed by 0.01 e in the median, and by about 0.3 e at most, in perchlorates, where our DFT code's match a calculation with all the electrons."}, "notes": ["Sites are numbered by element in the order of the structure's list, and are given only where an element's atoms differ by 0.05 e or more.", "A Bader charge is not an oxidation state: in a salt it's usually smaller, and in an alloy it also counts how the atoms share the space.", "Our own script averages the atoms' charges, and gives any maximum of the density on a bond between two like atoms of a non-metal or metalloid to those atoms.", "The values leave out spin–orbit coupling.", "The remaining notes are on the crystal's structure and ground state.", "Without spin–orbit coupling, a narrow gap in r²SCAN+rVV10 of a compound of Sb, Te, Hg or Tl can be too wide as well as too narrow."], "caution": "The crystal's structure or ground state is in some doubt; see the notes after the results.", "structure": {"cell": {"a": 21.957, "b": 6.208, "c": 20.332, "beta": 122.39}, "sites": [["Ta", "8f", 0.0642, 0.0516, 0.3627], ["Ta", "8f", 0.0764, 0.288, 0.2376], ["O", "4e", 0, 0.104, 0.25], ["Te", "4e", 0, 0.648, 0.25], ["Te", "8f", 0.0187, 0.3516, 0.4284], ["Te", "8f", 0.0623, 0.0127, 0.6273], ["Te", "8f", 0.1709, 0.3568, 0.4033], ["Te", "8f", 0.1818, 0.011, 0.8374], ["I", "8f", 0.1412, 0.2021, 0.9966], ["I", "8f", 0.1763, 0.4599, 0.7251]], "relaxed_in": "r²SCAN+rVV10", "starting_structure": "a measured one from the Crystallography Open Database"}, "values": {"mean_charges_e": {"Ta": 1.5, "O": -1.36, "Te": -0.29, "I": -0.51}, "charges_of_unlike_sites_e": {"Ta1": 1.56, "Ta2": 1.45, "Te1": -0.74, "Te2": -0.24, "Te3": -0.24, "Te4": -0.22, "Te5": -0.24}, "mean_basin_volumes_Å3": {"Ta": 14.8, "O": 9.6, "Te": 36.1, "I": 46.4}}, "ground_state": {"method": "r²SCAN+rVV10", "program": "our DFT code", "energy_above_hull_meV_per_atom": 28, "magnetic_order": "none"}, "notes_on_the_results": {"notes": ["The remaining notes are on the crystal's structure and ground state.", "The ground state's band edges weren't searched for again with spin–orbit coupling, so its gap with that may be too wide."]}, "run_times": {"this_property": ["Our DFT code, r²SCAN+rVV10 single point with Bader charges (36 atoms, 36 k-points): 1.7 min on 16 vCPUs (Intel Xeon)."]}}